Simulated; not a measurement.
{"fragment": "AlCl2", "formula": "AlCl2", "face": "NiAl(110)", "about": "Part of a network of reactions for the thermal atomic layer deposition of NiAl on itself. The slab was cut from the crystal at rev-vdW-DF2's lattice (a = 2.881 Å), and is 6.2 Å thick, with its lowest 50% of atoms held and Al and Ni outermost. In rev-vdW-DF2 it had the lowest surface energy of 8 endings of 5 low-index faces that aren't polar, each in its smallest cell, at chemical potentials midway between those of the film's equilibria with its two neighbouring solids. In rev-vdW-DF2's tests of this slab with Cl, CO and an adatom, a finer k-mesh than the energies' moved an energy of adsorption by up to 0.02 eV (1.2%), a wider cell (where the site was the same) by 0.01 eV (1.1%), and more held layers by 0.04 eV (2.9%), where the percentages are of those energies' mean size.", "method": "Plane-wave PAW DFT. rev-vdW-DF2 made the structures and vibrations, from starts that learned potentials proposed, and r²SCAN+rVV10, optB88-vdW and RPBE are single points on those structures. optB88-vdW is close kin to rev-vdW-DF2, so their agreement shows little, and RPBE has no dispersion, so it binds large fragments too weakly. A star marks what is adsorbed. Each fragment is alone in its cell on a clean face, where a film that grows is crowded and rough. Energies are electronic, with no zero-point energy unless they say so. The slab is Al32Ni32, with its lowest 32 atoms held, in a cell of 0.94 nm² by 22.5 Å, with a dipole correction. Its k-mesh is 2×2 shifted for structures and 3×3 for energies, which are extrapolated from a Gaussian smearing of 0.2 eV. Each energy had a search for lower electronic states. rev-vdW-DF2's also tested for a magnet, and the other methods have spin only where it found one. Free molecules and solids were relaxed in rev-vdW-DF2 too, in cells and meshes of their own, and each method has one cutoff for them and the slab. Atoms count as bonded within 1.22 times the sum of their covalent radii plus 0.1 Å, and hollows of different stacking aren't told apart. Wavenumbers are with the slab held still, so by the reduced mass the stretch of a bond to one of its atoms is too low, by up to about half where that atom is much the lighter.", "search": "The learned potential PET-MAD relaxed 112 starts, which were made by docking it at random sites. It then tried 64 changes to the lowest. Another learned potential relaxed 144 more starts. DFT relaxed 5 of the proposed structures.", "known_errors": ["Against 9 binding energies of H, O and small molecules on Ru, Rh and Ir, derived from measurements, the mean absolute error was 0.33 eV (29% of the mean size) in rev-vdW-DF2, 0.49 (43%) in r²SCAN+rVV10, 0.33 (29%) in optB88-vdW and 0.29 (25%) in RPBE. In rev-vdW-DF2, all of them were too strong. RPBE's error is mostly that of NH₃ and two alkanes, which it binds too weakly or not at all. In rev-vdW-DF2, 7 differences between them of over 0.2 eV (0.61 on average) were 25% off, and 100% had the right sign. So rev-vdW-DF2 missed our pass mark (0.2 eV and 25%, with differences under 50% off and 85% right in sign). Trends between faces are barely tested. No measured case had a halogen, a precursor or a large ligand, or was on Mo or a compound.", "In all 26 whole reactions that were checked against tabulated enthalpies (of metal halides, carbonyls and RuO₄), all four methods put the way from the gaseous precursor to the film too far uphill, by a mean 1.6 to 1.9 eV a molecule (47% to 57% of the mean size). Their spread doesn't show this error, and how it's shared among the steps is unknown.", "A random 75 early fragments were searched again, about three times as hard and from another seed. In rev-vdW-DF2 that found a state over 0.1 eV lower (3% of a mean formation energy) in 6 of them, by at most 0.8 eV. The larger ones among them had had about 50 to 65 starts on PET-MAD, where later ones have 112."], "first_starts_that_became_something_else_on_PET-MAD": {"AlCl* + Cl*": 5}, "formation_energy_eV": {"reaction": "Al(solid) + 2 HCl(g) → AlCl2* + H2(g)", "rev-vdW-DF2": -3.4, "r²SCAN+rVV10": -3.62, "optB88-vdW": -3.6, "RPBE": -2.75, "range": "0.87 eV, 26% of their mean size (0.22 eV without RPBE)", "signs": "agree"}, "in_rev-vdW-DF2": {"bonded": "Al to 2 Al and 2 Ni; Cl to 1 Al", "bonds_to_the_slab_Å": {"Al1–Ni(s)": [2.43, 2.43], "Al1–Al(s)": [2.82, 2.85], "Cl2–Al(s)": [2.63]}, "own_bonds_Å": {"Al1–Cl2": 2.22, "Al1–Cl3": 2.12}, "bader_charge_e": 0.25, "bader_charges_e": {"Al1": 1.89, "Cl2": -0.83, "Cl3": -0.8}, "work_function_eV": {"clean": 4.89, "with_it": 5.34}, "d_band_centre_of_the_bonded_atoms_when_clean_eV": -1.53, "largest_move_of_a_slab_atom_Å": 0.13, "wavenumbers_cm-1": "40 41 64 110 119 121 205 403 516", "structure_Å": "Al1 0.00 0.00 1.87; Cl2 -1.68 1.18 2.70; Cl3 1.18 -0.83 3.42; Al(s) -1.77 1.25 0.07; Al(s) 1.72 -1.22 -0.05; Ni(s) 0.78 1.12 -0.14; Ni(s) -0.80 -1.11 -0.14"}, "run_times": ["a search for a fragment's poses with the learned potential PET-MAD (67 atoms): 300 s on 16 vCPUs (AMD EPYC).", "relaxations with a learned potential, and not DFT (67 atoms): 21 s on one shared H100.", "rev-vdW-DF2 relaxation of a slab, 6 runs (64 to 67 atoms): 23 to 152 s each on 16 vCPUs (AMD EPYC).", "rev-vdW-DF2 single point on a slab, with a search for lower electronic states, 3 runs (64 to 67 atoms): 11 to 195 s each on 16 vCPUs (AMD EPYC).", "r²SCAN+rVV10 single point on a slab, with a search for lower electronic states, 2 runs (64 to 67 atoms): 71 to 149 s each on 16 vCPUs (AMD EPYC).", "optB88-vdW single point on a slab, with a search for lower electronic states, 2 runs (64 to 67 atoms): 18 to 27 s each on 16 vCPUs (AMD EPYC).", "RPBE single point on a slab, with a search for lower electronic states, 2 runs (64 to 67 atoms): 17 to 27 s each on 16 vCPUs (AMD EPYC).", "rev-vdW-DF2 force constants of an adsorbate by finite differences in the DFT code (67 atoms): 181 s on 16 vCPUs (AMD EPYC)."]}